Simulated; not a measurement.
{"formula": "CoO", "space_group": "Fm-3m", "property": "the optical frequencies, with the atoms that move in each", "method": {"name": "lattice dynamics at Γ, starting from the crystal as relaxed in BEEF-vdW", "program": "VASP 6.6.1", "run_in": "BEEF-vdW", "as_run": ["VASP calculated the vibrations at Γ from displacements in BEEF-vdW, for the relaxed crystal, in its magnetic order and averaged over that order's domains."], "in_general": "The harmonic frequencies at the zone centre of the primitive cell are calculated in the ground state's own method and magnetic order, for a metal or an insulator. They leave out the longitudinal shift, anharmonicity and the rest of the zone, so they can't show that a crystal is stable. Against 15 or more crystals' measurements, r²SCAN's and HSE06's highest frequency was typically 2 or 3% off, more if soft. Our DFT code gives the force constants, or VASP the forces on displaced atoms, from which our own scripts take them. The scripts impose the crystal's symmetry and the acoustic sum rule, and find the modes.", "caveats": ["The ground state's runs didn't search the filling of the open d or f shell, so a state of lower energy, perhaps with a gap, may have been missed."]}, "notes": ["VASP calculated the vibrations at Γ from displacements in BEEF-vdW, for the relaxed crystal, in its magnetic order and averaged over that order's domains."], "structure": {"cell": {"a": 4.285}, "sites": [["Co", "4a", 0, 0, 0], ["O", "4b", 0.5, 0.5, 0.5]], "relaxed_in": "BEEF-vdW", "starting_structure": "a measured one from the Crystallography Open Database"}, "values": {"lowest_optical_vibration_at_Γ_in_cm⁻¹": 298, "highest_vibration_at_Γ_without_the_longitudinal_shift_in_cm⁻¹": 298}, "notes_on_the_results": {"notes": ["Optical vibrations at Γ in cm⁻¹: 298 (×3). Its kinetic energy is 79% O and 21% Co. In a polar crystal these are the transverse frequencies.", "Each element's frequency in cm⁻¹, if one of its atoms moved in every primitive cell, all in step, with the other atoms held, as a root mean square over sites and directions: Co 138 and O 264. That leaves out the forces between an atom and its own copies, the nearest 3.0 Å away, so an atom that moved alone could be far faster. The root mean square of all the frequencies at Γ, with the three acoustic ones as zero, is 211 cm⁻¹."]}, "run_times": {"this_calculation": ["VASP, BEEF-vdW forces in one displaced cell for Γ phonons, 2 runs (4 atoms, 5,324 k-points, spin-polarised): 8.2 to 8.3 min each on 16 vCPUs (Intel Xeon)."]}}